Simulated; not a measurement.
{"material": "amorphous Zn₅₃Sn₂₆Ga₂₁ oxide", "family": "amorphous oxide semiconductors", "design": {"base": "Zn", "second": "Ga", "second_percent": 21, "third": "Sn", "third_percent": 26, "fourth": null, "fourth_percent": 0}, "nominal_atomic_percent": {"Ga": 8.88, "O": 57.72, "Sn": 10.99, "Zn": 22.41}, "method": "One cell of this glass, which learned potentials quenched from the melt and DFT then relaxed. One cell's values scatter about the glass's. Springs kept the hot anions from pairing. So fast a quench leaves more disorder than a real glass has, and the composition may really crystallise or unmix. VASP then calculated the cells in r²SCAN+rVV10 at one k-point, without spin. A cell counts as relaxed if no force is over 0.15 eV/Å. A learned potential proposes how the ions follow a strain or a field, and directions in which it slides are pinned. That can leave one cell's modulus a fifth too high. The moduli are Voigt's averages, an upper bound. Neighbours are counted within 1.32 times the cation's usual distance to its three nearest anions, and their means are over the cations. The mean bond length averages each kind of bond's median. The formation energy is from the elements' crystals and molecules, whose runs had their own cutoff and k-meshes, with no correction. The electrons' responses are plain r²SCAN's. ε∞ is from our DFT code, by perturbation theory on a 3×3×3 mesh, with the cells as VASP had relaxed them. The ions' part of κ is VASP's, with Born charges from a finite field at one k-point. The spectrum is VASP's, of independent electrons on a 3×3×3 mesh, with the empty bands raised by HSE06's shift. Tauc's line is fitted where α is 30,000 to 200,000 per cm, and no gap is given where it ends well below the cells' lowest transitions. The index is at 633 nm, from our DFT code's ε∞, with that spectrum's dispersion.", "check_against_measurements": {"summary": "Against measurements on dense films and bulk glasses of oxides and oxynitrides, this method's mean error, and its root-mean-square error in a change, were: density 1% low and 5% (45 cases); Young's modulus 18% low and 21% (29 cases); index 1% high and 3% (34 cases); dielectric constant κ 3% low and 37% (76 cases); Tauc gap 13% low and 23% (31 cases, and 1 with no value). Over amorphous materials of all sorts, they were 1% high and 2% for 50 bond lengths, and 1% high and 13% for 53 coordination numbers. No formation energy or thermal conductivity was compared. Those cases had ε∞ from VASP's finite field at one k-point, so the index and κ with our DFT code's ε∞ haven't been compared with measurements.", "properties": {"density": {"bar": "met", "least_change_taken_as_resolved": "12%"}, "Young's modulus": {"bar": "missed, with an error in a change of 21% (23% among films), against a bar of 11% and 64% for predicting no change", "least_change_taken_as_resolved": "26%"}, "refractive index": {"bar": "missed, with an error in a change of 4.1% among films, against a bar of 3.5% and 19% for predicting no change", "least_change_taken_as_resolved": "7%"}, "dielectric constant κ": {"bar": "missed, with an error in a change of 37% (45% among films), against a bar of 15% and 90% for predicting no change", "least_change_taken_as_resolved": "57%"}, "mean bond length": {"bar": "missed, with an error in a change of 2.7% among films, against a bar of 2% and 22% for predicting no change", "least_change_taken_as_resolved": "4%"}, "mean coordination number": {"bar": "missed, with an error in a change of 13% (15% among films), against a bar of 10% and 69% for predicting no change", "least_change_taken_as_resolved": "17%"}}}, "atoms_in_the_cell": {"Ga": 8, "O": 56, "Sn": 11, "Zn": 22}, "density_g_per_cm3": 5.978, "youngs_modulus_gpa": 117.473, "mean_coordination": 4.805, "mean_bond_length_angstrom": 1.998, "formation_energy_ev_per_atom": -1.73, "static_dielectric_constant": 13.912, "refractive_index": 2.08, "bulk_modulus_gpa": 111.337, "shear_modulus_gpa": 44.358, "electronic_dielectric_constant": 4.13, "hse06_gap_between_levels_at_gamma_ev": 2.535, "failures": [], "structure_from_the_learned_potential": {"cubic_cell_side_angstrom": 10.554, "positions_angstrom": {"Ga": [[2.662, 5.221, 6.281], [9.164, 8.949, 6.137], [8.404, 8.923, 0.912], [5.575, 7.017, 1.517], [4.409, 2.871, 5.758], [7.138, 9.536, 3.476], [4.987, 5.124, 3.771], [9.402, 7.636, 8.656]], "O": [[5.535, 3.202, 9.702], [7.039, 8.08, 2.239], [8.24, 2.122, 9.804], [9.134, 5.748, 8.032], [1.518, 7.8, 3.386], [4.287, 6.697, 2.766], [4.704, 0.268, 1.791], [8.049, 8.164, 7.44], [10.199, 9.237, 0.765], [3.32, 6.311, 8.816], [2.58, 2.101, 1.557], [6.636, 5.423, 2.499], [8.458, 10.331, 2.494], [6.055, 6.289, 4.966], [10.487, 4.567, 10.199], [5.093, 1.44, 6.768], [2.384, 9.08, 0.796], [8.423, 7.391, 10.313], [7.499, 0.55, 7.603], [0.895, 0.256, 3.052], [5.973, 0.132, 4.232], [2.718, 3.827, 9.762], [7.56, 3.585, 7.421], [7.841, 4.768, 10.423], [1.271, 4.907, 7.515], [5.364, 8.145, 0.009], [1.29, 4.263, 2.638], [5.137, 8.961, 7.55], [9.422, 6.397, 2.571], [1.192, 5.826, 5.108], [2.199, 5.937, 0.774], [5.299, 5.589, 0.201], [2.722, 9.706, 5.654], [10.326, 2.372, 8.142], [2.532, 9.14, 8.439], [1.315, 0.813, 10.153], [5.924, 6.094, 8.031], [6.739, 2.293, 1.877], [3.459, 4.409, 4.735], [2.296, 1.41, 7.291], [3.586, 1.834, 4.329], [0.037, 7.794, 6.347], [0.535, 7.359, 9.397], [0.668, 2.154, 4.87], [7.48, 10.089, 10.357], [3.986, 4.07, 7.124], [8.155, 1.812, 4.777], [4.441, 0.413, 9.414], [4.563, 3.813, 2.187], [8.58, 5.306, 5.26], [9.996, 9.591, 8.549], [3.358, 6.94, 6.121], [8.062, 8.402, 4.662], [9.682, 2.145, 2.068], [9.962, 10.477, 5.565], [5.83, 3.326, 4.548]], "Sn": [[2.724, 4.047, 1.292], [6.315, 3.967, 0.919], [7.813, 6.523, 3.808], [9.736, 1.121, 3.819], [5.191, 1.717, 3.064], [1.5, 5.615, 9.394], [9.028, 3.796, 8.923], [4.552, 4.748, 8.902], [3.707, 10.543, 7.515], [1.043, 9.358, 9.778], [1.808, 7.929, 5.397]], "Zn": [[9.326, 5.711, 0.784], [5.602, 10.131, 0.241], [5.217, 7.343, 6.445], [6.82, 0.832, 5.846], [7.437, 5.594, 6.943], [3.22, 0.556, 0.471], [2.177, 0.516, 4.452], [6.796, 6.604, 9.676], [2.815, 7.473, 1.793], [9.138, 0.744, 8.727], [6.467, 2.042, 8.438], [1.682, 2.329, 8.891], [0.792, 9.127, 2.231], [0.441, 1.324, 6.609], [7.71, 3.518, 5.362], [8.238, 1.332, 1.035], [6.858, 9.466, 8.379], [3.997, 8.084, 9.167], [1.96, 3.283, 4.095], [10.3, 5.713, 6.398], [0.747, 1.561, 1.346], [0.629, 5.939, 3.252]]}}, "structure_relaxed_by_dft": {"cubic_cell_side_angstrom": 10.526, "positions_angstrom": {"Ga": [[2.664, 5.22, 6.275], [9.138, 8.946, 6.149], [8.385, 8.894, 0.927], [5.561, 6.993, 1.517], [4.388, 2.859, 5.754], [7.112, 9.502, 3.481], [4.984, 5.103, 3.775], [9.371, 7.594, 8.631]], "O": [[5.522, 3.18, 9.692], [7.021, 8.047, 2.24], [8.201, 2.111, 9.768], [9.093, 5.722, 8.008], [1.523, 7.799, 3.382], [4.281, 6.683, 2.786], [4.69, 0.256, 1.791], [8.0, 8.123, 7.424], [10.179, 9.222, 0.751], [3.309, 6.296, 8.792], [2.567, 2.089, 1.538], [6.628, 5.392, 2.508], [8.44, 10.292, 2.493], [6.064, 6.261, 4.98], [10.459, 4.548, 10.173], [5.095, 1.43, 6.762], [2.388, 9.066, 0.776], [8.402, 7.365, 10.293], [7.497, 0.525, 7.571], [0.886, 0.275, 3.028], [5.928, 0.11, 4.234], [2.715, 3.818, 9.742], [7.526, 3.566, 7.391], [7.822, 4.752, 10.402], [1.262, 4.885, 7.502], [5.358, 8.12, 0.002], [1.267, 4.247, 2.618], [5.125, 8.951, 7.526], [9.407, 6.406, 2.556], [1.199, 5.82, 5.092], [2.201, 5.932, 0.783], [5.281, 5.565, 0.212], [2.72, 9.693, 5.634], [10.297, 2.369, 8.116], [2.514, 9.118, 8.388], [1.287, 0.813, 10.096], [5.904, 6.076, 8.016], [6.729, 2.271, 1.892], [3.45, 4.405, 4.726], [2.307, 1.437, 7.245], [3.567, 1.831, 4.32], [0.031, 7.766, 6.348], [0.54, 7.336, 9.374], [0.631, 2.184, 4.849], [7.463, 10.062, 10.327], [3.98, 4.062, 7.12], [8.104, 1.792, 4.726], [4.424, 0.419, 9.387], [4.551, 3.791, 2.187], [8.586, 5.273, 5.233], [9.958, 9.552, 8.5], [3.362, 6.94, 6.11], [8.059, 8.372, 4.657], [9.638, 2.156, 2.045], [9.948, 10.463, 5.542], [5.816, 3.314, 4.544]], "Sn": [[2.719, 4.038, 1.296], [6.311, 3.941, 0.929], [7.811, 6.5, 3.8], [9.703, 1.13, 3.792], [5.171, 1.707, 3.064], [1.499, 5.597, 9.379], [8.991, 3.784, 8.895], [4.546, 4.731, 8.893], [3.7, 10.523, 7.482], [1.036, 9.331, 9.733], [1.801, 7.92, 5.397]], "Zn": [[9.31, 5.7, 0.781], [5.589, 10.11, 0.242], [5.218, 7.342, 6.427], [6.808, 0.811, 5.831], [7.4, 5.585, 6.899], [3.198, 0.552, 0.465], [2.168, 0.516, 4.418], [6.772, 6.596, 9.652], [2.824, 7.473, 1.796], [9.124, 0.742, 8.694], [6.433, 2.013, 8.414], [1.682, 2.338, 8.856], [0.793, 9.11, 2.222], [0.446, 1.337, 6.579], [7.698, 3.495, 5.347], [8.205, 1.301, 1.02], [6.841, 9.431, 8.379], [3.981, 8.066, 9.135], [1.94, 3.297, 4.098], [10.271, 5.674, 6.376], [0.729, 1.564, 1.313], [0.635, 5.93, 3.236]]}}, "run_times": ["r²SCAN response to a field in our DFT code, 4 runs (97 to 104 atoms): 26 to 36 s each on one H100."]}